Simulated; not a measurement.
{"reaction": "Lu(OEt)3 → LuH(OEt)2 + MeCHO", "what": "β-Hydride elimination from OEt in triethoxolutetium, in the gas", "ligands": {"OEt": "ethoxo"}, "about": "Each species is calculated as one uncharged molecule in vacuum, in its lowest form found, whatever its form in a real solid, liquid or vapour. Molecules are chosen to fill series, and some have never been made.", "series": ["β-Hydride elimination from OEt in M(OEt)3, in the gas", "β-Hydride elimination from X in LuX3, in the gas"], "method": {"program": "The DFT code, in Gaussian basis sets, with all electrons and scalar relativity (X2C).", "structures": "Shapes, conformers and spins were searched with the learned potential OrbMol-v2. The lowest few of each spin were then relaxed in PBE0-D3(BJ), which also gave the harmonic vibrations. That used x2c-TZVPPall on C and H, and the energies' basis on other atoms.", "energies": "Single points on those structures, each with a search for lower electronic states, in x2c-TZVPPall (quadruple zeta from K on) with added diffuse functions, and with no counterpoise correction. Open shells are unrestricted, and so is a singlet where that lowers it. Each species has the spin that is lowest in ωB97M-V, which is the main method. ωB97M(2) is a double hybrid.", "CCSD(T)": "On restricted Hartree–Fock orbitals, in x2c-TZVPPall, plus MP2's change on going to x2c-QZVPPall with added diffuse functions. Hf to Hg instead have cc-pwCVTZ-PP and cc-pwCVQZ-PP, with core potentials. The valence is correlated, with any shells just under it, and the rest is frozen. It isn't extrapolated to a complete basis.", "thermal_terms": "An ideal gas at 1 bar, of rigid rotors with PBE0-D3(BJ)'s unscaled harmonic vibrations. The entropy of modes under about 100 cm⁻¹ is damped by Grimme's formula. Only one conformer counts, so entropies and free energies of floppy molecules are rough. All the methods share these terms, and the spin–orbit shift.", "charges_and_bond_orders": "Intrinsic charges and spin populations come from the DFT code's own form of intrinsic atomic orbitals, and bond orders are Wiberg–Mayer indices in similar orbitals.", "spin_orbit_coupling": "Its shift is that of self-consistent two-component PBE0, in a triple-zeta basis with spin–orbit core potentials on heavy atoms. A light degenerate radical has its first-order lowering instead, and a free F, Cl or Br atom has its hydride's shift plus that lowering (an atom's from the DFT code's built-in PBE atom)."}, "check_against_measurements": "This kind of step is unchecked, as the check had no such case. On 16 measured enthalpies of reductive elimination (of H2, CH4, SiH4 or a halogen, mostly from groups 13 and 14), ωB97M-V is off by a mean of 11 kJ/mol (3.7%), and passes the marks that were set beforehand.", "check_of_the_search": "Of 139 random reactions that were searched again, with 2.5 times the effort and other random starts, 0 of 263 species and 2 of 32 saddles came out over 4 kJ/mol lower. The largest fall in a barrier was 41 kJ/mol (13%). The reaction enthalpies moved by a mean of 0.1 kJ/mol (0.04%). That leaves out 1 whose repeat hadn't ended.", "products_less_reactants": {"enthalpy_at_298_K_kJ_per_mol": {"ωB97M-V": 224.7, "PBE0-D3(BJ)": 232.2, "r²SCAN-D4": 232.8, "ωB97M(2)": 228.1, "CCSD(T)": 231.0}, "agreement": "The 5 values agree on its sign. They span 8 kJ/mol, or 4% of ωB97M-V's.", "its_parts_kJ_per_mol": {"ωB97M-V electronic energy": 248.1, "spin–orbit shift": -0.7, "PBE0-D3(BJ) zero-point energy": -23.6, "heating to 298 K": 0.9}, "PBE0-D3(BJ)_entropy_at_298_K_J_per_mol_K": 159, "ωB97M-V_Gibbs_energy_at_1_bar_kJ_per_mol": {"298 K": 177, "500 K": 142, "700 K": 106}, "D3(BJ)_dispersion's_part_of_PBE0's_value_kJ_per_mol": 5.0}, "barrier": {"path": "One step, in the reactant's spin, in which a hydrogen moves from the ligand's β carbon to the centre, through a four-membered ring. No other mechanism was searched, and one may be faster.", "search": "It's the lowest found in 48 tries with the learned potential OrbMol-v2, refined in PBE0-D3(BJ). Only the potential's own saddle, which lies close by, was followed downhill to both sides.", "check_against_measurements": "This reaction counts as unchecked, as the check had too few cases like it. A check on 9 measured activation energies (of β-hydride elimination from alkyls of B, Al and Ga, and of the decay of SiH4, Si2H6 and GeH4) missed its marks, as only 5 gave a saddle in PBE0. With ωB97M-V added for such saddles, 9 of the same cases give one, and ωB97M-V is off by a mean of 10 kJ/mol (6.3%), and most on Si2H6, whose saddle lies under its products. Its changes between like molecules are 83% off, and too few are clear for a verdict.", "notes": ["In enthalpy the saddle lies below the separate products, so parting those takes more than this barrier."], "from_the_separate_reactants_to_the_saddle_without_tunnelling": {"enthalpy_at_298_K_kJ_per_mol": {"ωB97M-V": 125.4, "PBE0-D3(BJ)": 134.9, "r²SCAN-D4": 125.8, "ωB97M(2)": 128.1, "CCSD(T)": 131.9}, "agreement": "The 5 values agree on its sign. They span 10 kJ/mol, or 8% of ωB97M-V's.", "its_parts_kJ_per_mol": {"ωB97M-V electronic energy": 145.0, "spin–orbit shift": -0.1, "PBE0-D3(BJ) zero-point energy": -18.9, "heating to 298 K": -0.7}, "PBE0-D3(BJ)_entropy_at_298_K_J_per_mol_K": -22, "ωB97M-V_Gibbs_energy_at_1_bar_kJ_per_mol": {"298 K": 132, "500 K": 136, "700 K": 139}, "D3(BJ)_dispersion's_part_of_PBE0's_value_kJ_per_mol": -3.7}, "saddle_in_PBE0-D3(BJ)": {"imaginary_wavenumber_cm⁻¹": 205, "breaking": [{"bond": "C–H", "length_Å": 2.712, "order": 0.05}, {"bond": "Lu–O", "length_Å": 2.276, "order": 0.36}], "forming": [{"bond": "Lu–H", "length_Å": 1.994, "order": 0.69}], "moving_hydrogen's_intrinsic_charge_e": -0.45, "centre's_intrinsic_charge_e": 1.17, "atoms_Å": "Lu 0.000 0.000 0.000; C 0.157 2.930 1.942; C -0.801 1.834 2.192; O -0.533 0.640 2.118; H -0.303 3.660 1.274; H 1.093 2.566 1.523; H 0.340 3.436 2.898; H -1.805 2.121 2.541; H -1.114 1.580 -0.490; C 0.239 -3.927 -1.002; C -0.983 -3.031 -1.056; O -0.718 -1.760 -0.576; H 0.593 -4.030 0.027; H 0.012 -4.924 -1.387; H 1.050 -3.504 -1.599; H -1.794 -3.489 -0.473; H -1.343 -2.972 -2.093; C 3.877 1.746 0.166; C 3.262 0.578 -0.580; O 1.917 0.434 -0.285; H 4.938 1.851 -0.073; H 3.783 1.602 1.245; H 3.372 2.677 -0.103; H 3.807 -0.342 -0.324; H 3.397 0.729 -1.660"}}, "rates": {"method": "Transition-state theory for this one path, with no tunnelling or recrossing. It's capped where the step or its reverse would outrun the collisions of hard spheres 5 Å across. It's the forward rate alone, in the high-pressure limit, so a small molecule at a reactor's pressure can be far slower, and a surface far faster. The rates aren't checked against measurements, and an error of 10 kJ/mol changes one 8-fold at 300 °C. The methods share their entropies, whose error can be tenfold too, and isn't in the spread.", "200 °C": {"log10_of_the_rate_per_s": {"ωB97M-V": -6.4, "PBE0-D3(BJ)": -7.2, "r²SCAN-D4": -7.3, "ωB97M(2)": -6.8, "CCSD(T)": -7.1}, "spread_across_methods_in_powers_of_ten": 0.9, "in_ωB97M-V": {"set_by": "the products' parting", "ΔH_kJ_per_mol": 224, "log10_of_the_prefactor_of_exp(−ΔH/RT)_per_s": 18.3}}, "300 °C": {"log10_of_the_rate_per_s": {"ωB97M-V": -2.0, "PBE0-D3(BJ)": -2.7, "r²SCAN-D4": -2.7, "ωB97M(2)": -2.3, "CCSD(T)": -2.6}, "spread_across_methods_in_powers_of_ten": 0.7, "in_ωB97M-V": {"set_by": "the products' parting", "ΔH_kJ_per_mol": 224, "log10_of_the_prefactor_of_exp(−ΔH/RT)_per_s": 18.4}}, "400 °C": {"log10_of_the_rate_per_s": {"ωB97M-V": 1.1, "PBE0-D3(BJ)": 0.5, "r²SCAN-D4": 0.5, "ωB97M(2)": 0.8, "CCSD(T)": 0.6}, "spread_across_methods_in_powers_of_ten": 0.6, "in_ωB97M-V": {"set_by": "the products' parting", "ΔH_kJ_per_mol": 223, "log10_of_the_prefactor_of_exp(−ΔH/RT)_per_s": 18.4}}}, "species": [{"species": "Lu(OEt)3", "name": "triethoxolutetium", "formula": "C6H15LuO3", "spin": "singlet", "starts_relaxed": {"by the learned potential": 48, "by DFT, until clearly higher": 3}, "in_PBE0-D3(BJ)": {"bonds_to_the_centre": [{"ligand": "OEt", "count": 3, "distances_Å": {"Lu–O": 1.991}, "bond_order": 0.91, "relaxed_force_constant_N_per_m": 319, "ligand's_intrinsic_charge_e": -0.45}], "angles_degrees": {"O–Lu–O": [120]}, "centre's_charge_e": {"intrinsic": 1.37, "Bader": 2.22}, "dipole_moment_D": 0.19, "highest_filled_level_eV": -7.04, "orbital_gap_eV": 5.52, "zero_point_energy_kJ_per_mol": 547.0, "entropy_at_298_K_J_per_mol_K": 565, "strongest_harmonic_infrared_bands_[cm⁻¹,km/mol]": [[501, 155], [1206, 1346], [2981, 340], [3005, 124], [3119, 234]], "atoms_Å": "Lu 0.000 0.000 0.000; C -0.936 2.825 2.882; C -1.711 2.395 1.653; O -1.047 1.404 0.947; H -1.468 3.611 3.424; H 0.047 3.207 2.600; H -0.793 1.981 3.560; H -2.706 2.039 1.955; H -1.875 3.267 1.005; C -0.311 -3.787 -1.606; C -1.331 -2.989 -0.818; O -0.848 -1.741 -0.456; H 0.597 -3.936 -1.016; H -0.708 -4.767 -1.880; H -0.036 -3.259 -2.522; H -1.619 -3.552 0.080; H -2.246 -2.875 -1.417; C 3.801 -0.863 -1.363; C 3.263 0.412 -0.746; O 1.919 0.306 -0.422; H 4.860 -0.759 -1.614; H 3.255 -1.108 -2.276; H 3.693 -1.700 -0.669; H 3.411 1.246 -1.446; H 3.845 0.657 0.153"}}, {"species": "LuH(OEt)2", "name": "diethoxohydridolutetium", "formula": "C4H11LuO2", "spin": "singlet", "starts_relaxed": {"by the learned potential": 32, "by DFT, until clearly higher": 3}, "in_PBE0-D3(BJ)": {"bonds_to_the_centre": [{"ligand": "H", "count": 1, "distances_Å": {"Lu–H": 1.966}, "bond_order": 0.76, "relaxed_force_constant_N_per_m": 117, "ligand's_intrinsic_charge_e": -0.44}, {"ligand": "OEt", "count": 2, "distances_Å": {"Lu–O": 1.97}, "bond_order": 0.98, "relaxed_force_constant_N_per_m": 323, "ligand's_intrinsic_charge_e": -0.42}], "angles_degrees": {"H–Lu–O": [115], "O–Lu–O": [120]}, "centre's_charge_e": {"intrinsic": 1.28, "Bader": 2.1}, "dipole_moment_D": 3.04, "highest_filled_level_eV": -6.81, "orbital_gap_eV": 5.2, "zero_point_energy_kJ_per_mol": 377.6, "entropy_at_298_K_J_per_mol_K": 461, "strongest_harmonic_infrared_bands_[cm⁻¹,km/mol]": [[513, 186], [1196, 478], [1227, 340], [1467, 308], [2994, 202]], "atoms_Å": "Lu 0.000 0.000 0.000; H -1.380 -1.327 -0.450; C 1.129 3.509 -1.550; C -0.291 3.092 -1.225; O -0.344 1.826 -0.656; H 1.150 4.506 -1.997; H 1.583 2.809 -2.254; H 1.741 3.527 -0.645; H -0.741 3.822 -0.539; H -0.898 3.109 -2.140; C 3.793 -0.071 -1.237; C 3.202 -0.932 -0.139; O 1.847 -0.684 0.041; H 3.670 0.989 -1.002; H 3.296 -0.270 -2.189; H 4.859 -0.274 -1.360; H 3.353 -1.992 -0.381; H 3.738 -0.745 0.801"}}, {"species": "MeCHO", "name": "acetaldehyde", "formula": "C2H4O", "smiles": "CC=O", "spin": "singlet"}], "run_times": ["search over shapes, conformers and spins, with the learned potential OrbMol-v2, 3 runs (7 to 25 atoms): 18 to 173 s each on 4 vCPUs (AMD EPYC).", "PBE0-D3(BJ) relaxations and vibrations, in the DFT code (25 atoms): 401 s on 16 vCPUs (AMD EPYC).", "single points in four functionals, with PBE0's charges and bond orders, in the DFT code, 2 runs (25 atoms): 151 to 155 s each on 16 vCPUs (AMD EPYC).", "PBE0-D3(BJ) relaxations and vibrations, in the DFT code (18 atoms): 533 s on 8 vCPUs (AMD EPYC).", "single points in four functionals, with PBE0's charges and bond orders, in the DFT code (18 atoms): 193 s on 8 vCPUs (AMD EPYC).", "PBE0-D3(BJ) relaxations and vibrations, in the DFT code (7 atoms): 23 s on 4 vCPUs (AMD EPYC).", "single points in four functionals, with PBE0's charges and bond orders, in the DFT code (7 atoms): 18 s on 4 vCPUs (AMD EPYC).", "PBE0 single points without and with spin–orbit coupling, in the DFT code, 3 runs (18 to 25 atoms): 21 to 45 s each on 8 vCPUs (AMD EPYC).", "CCSD(T) in a triple-zeta basis, and MP2 in a quadruple-zeta one, in the DFT code, 2 runs (25 atoms): 41 to 45 s each on one H200.", "CCSD(T) in a triple-zeta basis, and MP2 in a quadruple-zeta one, in the DFT code (18 atoms): 351 s on 32 vCPUs (AMD EPYC).", "PBE0 single points without and with spin–orbit coupling, in the DFT code (7 atoms): 4 s on 4 vCPUs (AMD EPYC).", "CCSD(T) in a triple-zeta basis, and MP2 in a quadruple-zeta one, in the DFT code (7 atoms): 10 s on 4 vCPUs (AMD EPYC).", "search for the saddle point, with the learned potential OrbMol-v2 (25 atoms): 504 s on 4 vCPUs (AMD EPYC).", "PBE0-D3(BJ) saddle search and vibrations, in the DFT code (25 atoms): 275 s on 16 vCPUs (AMD EPYC)."]}